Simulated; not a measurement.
{"formula": "Mn4Zn9", "space_group": "I-43m", "property": "relaxed structure and formation energy", "method": {"name": "r²SCAN", "program": "dft", "known_error": "On magnetic metals in our tests, it missed measured formation enthalpies by 0.08 eV per atom and volumes by 2% on average. Its competing phases and elements may have used any of our builds. Put on one zero, their energies agreed within 0.13 meV per atom in nine of ten, but about one magnetic run in fifty ended in another state."}, "notes": ["The hull is built from a list of measured and predicted phases of these elements, in the same method. Most of those were relaxed by a learned potential and then loosely by DFT, which in a few left the potential's cell as it was.", "In our tests the cohesive energies of 22 transition metals missed by 0.4 eV per atom on average, and a compound carries its elements' errors in proportion.", "The states at the Fermi level are averaged over about 0.1 eV.", "A label such as Mn1 counts that element's sites, in the structure's order.", "The formation energy is relative to antiferromagnetic δ-Mn (lower in r²SCAN than its usual form) and hcp Zn.", "Our list of phases has no other structure of this formula, so none was compared.", "r²SCAN can give a metal moments that are too large, or that the real one lacks, and can choose the wrong order."], "caution": "Some of these results are doubtful; see the notes after them.", "structure": {"cell": {"a": 9.063}, "sites": [["Mn", "8c", 0.1077, 0.1077, 0.1077], ["Mn", "8c", 0.3262, 0.3262, 0.3262], ["Zn", "12e", 0.3563, 0, 0], ["Zn", "24g", 0.1874, 0.1874, 0.5336]], "relaxed_in": "r²SCAN", "before_relaxation": {"source": "a guess, made by putting other elements into another crystal's structure, and relaxing or resizing it with learned potentials", "space_group": "I-43m", "cell": {"a": 9.03}, "sites": [["Mn", "8c", 0.1085, 0.1085, 0.1085], ["Mn", "8c", 0.3223, 0.3223, 0.3223], ["Zn", "12e", 0.3536, 0, 0], ["Zn", "24g", 0.1851, 0.1851, 0.5303]]}}, "values": {"formation_energy_eV_per_atom": -0.041, "energy_above_hull_meV_per_atom": 62, "cohesive_energy_eV_per_atom": 2.05, "band_gap_eV": 0.0, "states_at_fermi_level_per_eV_per_atom": 0.38, "unenhanced_sommerfeld_coefficient_mJ_per_K2_per_mol_of_atoms": 0.91, "density_g_per_cm3": 7.21, "volume_Å3_per_atom": 14.32, "magnetic_order": "ferrimagnetic", "kind_of_order_is_decided_in_this_method": false, "net_moment_μB_per_formula_unit": 7.05, "dimensions_of_bonding": 3, "is_polar": false, "nearest_neighbours_Å": {"Mn–Zn": 2.59, "Zn–Zn": 2.6}, "neighbours": {"Mn1": "6 Zn (3 at 2.64 and 3 at 2.71 Å) and 6 Mn (3 at 2.69 and 3 at 2.76 Å) [icosahedron]", "Mn2": "9 Zn (3 at 2.59, 3 at 2.66 and 3 at 2.77 Å) and 3 Mn at 2.69 Å [distorted icosahedron]", "Zn1": "9 Zn at 2.60 to 2.89 Å and 4 Mn (2 at 2.64 and 2 at 2.77 Å)", "Zn2": "3 Mn (1 at 2.59, 1 at 2.66 and 1 at 2.71 Å) and 8 Zn at 2.60 to 2.89 Å"}, "lowest_mixture_of_other_formulas": [{"formula": "MnZn2", "space_group": "P6_3/mmc", "share_of_atoms": 0.692, "formation_energy_eV_per_atom": -0.105, "structure_is_by_analogy": true}, {"formula": "MnZn3", "space_group": "Pm-3m", "share_of_atoms": 0.308, "formation_energy_eV_per_atom": -0.101, "structure_is_from": "the Materials Project"}], "energy_above_that_mixture_meV_per_atom": 62}, "notes_on_the_results": {"notes": ["DFT reaches this structure both by itself and after a learned potential has taken the relaxation's first steps. No distortion of lower symmetry was looked for, except any that an order of spins or orbitals brings, so the crystal may be unstable against one.", "The relaxed crystal is itself among the listed phases, one built by analogy with a form of Fe₄Zn₉.", "The magnetic order is undecided, since the lowest states are too close to rank with confidence.", "In its magnetic order, a distortion strains the crystal by up to 0.6% and shifts atoms by up to 0.08 Å, which is averaged out in the structure that is given."]}, "run_times": {"relaxation_and_ground_state": ["The learned potential PET-OMat, first guess at the structure, which DFT may not use (26 atoms): 13 s on 4 vCPUs (AMD EPYC).", "r²SCAN single point, 3 runs (26 atoms, spin-polarised): from 32 s (3×3×3 k-mesh) to 50 s (108 k-points, light settings) on 4 vCPUs (Intel Xeon), summing to 2.0 min.", "r²SCAN single point, 32 runs (spin-polarised): from 16 s (26 atoms, 5×5×5 k-mesh, light settings) to 2.4 min (26 atoms, 256 k-points) on 16 vCPUs, summing to 23 min.", "r²SCAN relaxation, 9 runs (spin-polarised): from 14 s (26 atoms, 4×4×4 k-mesh, 4 steps) to 3.5 min (26 atoms, 256 k-points, 5 steps) on 16 vCPUs, summing to 15 min.", "r²SCAN single point with band energies (26 atoms, 256 k-points, bands at 114 k-points, spin-polarised): 3.5 min on 16 vCPUs (Intel Xeon).", "Together these used 11 vCPU-hours."]}}